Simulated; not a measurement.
{"formula": "Tl2Np3TeO12", "space_group": "P-1", "property": "magnetic ground state among collinear orders", "method": {"name": "r²SCAN+U (U = 1 eV on Np)", "program": "dft", "known_error": "Our tests don't give its error for the magnetic order of a compound of Np or Pu, and it can choose the wrong order, or give one to a crystal that really has none."}, "notes": ["The moments are spins alone, and a site's is that within a sphere whose radius is about 0.4 of its atom's shortest bond.", "A label such as Np1 counts that element's sites, in the structure's order.", "The values with spin–orbit coupling rest on a further run, with no atom moved and the spins started along c. All the others leave it out. A small change in an actinide's spin doesn't show that the coupling matters little.", "The moments on neptunium are the spins alone, without the orbital moment, which opposes the spin and is usually as large or larger. The real moments on neptunium, and their order, may be quite different, or they may vanish.", "With spin–orbit coupling a gap in r²SCAN+U is usually too narrow, so it needn't be nearer the real one than the gap without.", "With a U, an order of the f orbitals can distort a crystal far more than it really does."], "caution": "Some of these results are doubtful; see the notes after them.", "values": {"magnetic_order": "ferrimagnetic", "kind_of_order_is_decided_in_this_method": false, "net_moment_μB_per_formula_unit": 3.0, "magnetisation_T": 0.1, "site_moments_μB": {"Np1": 1.72, "Np3": 1.69, "Np2": -0.92, "O2": -0.09, "O4": 0.04, "O1": -0.07, "O6": 0.03}, "with_spin_orbit": {"sizes_of_spin_moments_μB": {"Np": {"from": 0.85, "to": 1.58}}, "net_spin_moment_μB_per_formula_unit": 2.8}, "without_it_on_the_same_k_points": {"sizes_of_spin_moments_μB": {"Np": {"from": 0.92, "to": 1.72}}, "net_spin_moment_μB_per_formula_unit": 3.0}, "list_of_orders": [{"order": "the ground state's order (spins opposed in none of the Np1–Np3 pairs at 3.94 Å, all of the Np1–Np2 pairs at 3.97 Å, all of the Np2–Np3 pairs at 3.99 Å, all of the Np1–Np2 pairs at 6.63 Å and none of the Np1–Np3 pairs at 6.72 Å)", "energy_meV_per_magnetic_atom": -2.7}, {"order": "spins opposed in all of the Np1–Np3 pairs at 3.94 Å, all of the Np1–Np2 pairs at 3.97 Å, none of the Np2–Np3 pairs at 3.99 Å, all of the Np1–Np2 pairs at 6.63 Å and all of the Np1–Np3 pairs at 6.72 Å", "energy_meV_per_magnetic_atom": -2.3}, {"order": "spins opposed in all of the Np1–Np3 pairs at 3.94 Å, all of the Np1–Np2 pairs at 3.97 Å, none of the Np2–Np3 pairs at 3.99 Å, none of the Np1–Np2 pairs at 6.63 Å and none of the Np1–Np3 pairs at 6.72 Å", "energy_meV_per_magnetic_atom": -1.9}, {"order": "parallel spins", "energy_meV_per_magnetic_atom": 0}]}, "structure": {"cell": {"a": 7.725, "b": 7.733, "c": 7.855, "alpha": 61.58, "beta": 60.83, "gamma": 61.85}, "sites": [["Tl", "2i", 0.1889, 0.7201, 0.4553], ["Np", "1a", 0, 0, 0], ["Np", "1e", 0.5, 0.5, 0], ["Np", "1f", 0.5, 0, 0.5], ["Te", "1d", 0.5, 0, 0], ["O", "2i", 0.1685, 0.7078, 0.0685], ["O", "2i", 0.2062, 0.0567, 0.6562], ["O", "2i", 0.2089, 0.0523, 0.0727], ["O", "2i", 0.4381, 0.3466, 0.2829], ["O", "2i", 0.4495, 0.9346, 0.2852], ["O", "2i", 0.4531, 0.2909, 0.9409]], "relaxed_in": "r²SCAN+U (U = 1 eV on Np)", "starting_structure": "a calculated one from the Alexandria database"}, "ground_state": {"method": "r²SCAN+U", "program": "dft", "energy_above_hull_meV_per_atom": 48}, "notes_on_the_results": {"notes": ["By their coarse meshes of k-points, the list's energies can be several meV off.", "The crystal's relaxation moved far from the starting structure.", "The crystal's relaxation began in space group R-3m with 18 atoms in the primitive cell, and didn't keep that symmetry.", "The magnetic order is undecided, since the lowest states are too close to rank with confidence. One of them has a net moment of 1.0 μB per formula unit, and the values are for another. Spins are parallel out to 3.94 Å, and opposed in all of the Np1–Np2 pairs at 3.97 Å and in all of the Np2–Np3 pairs at 3.99 Å. The pairs that O bridges at over 140° are Np–O–Np at 3.97 Å (142°), all opposed.", "This is the lowest state found from 26 collinear starts. The list's distances and energies, per Np, are from rougher runs with fewer k-points, on one structure close to the final one. With the two compared states relaxed and with the full k-points, this state lies 2.7 meV per Np below parallel spins. The list leaves out further states, from +0.7 up.", "The states in the list of orders may have different fillings of the f orbitals, and much of their differences in energy may not be a coupling of the spins.", "Parallel spins gain 209 meV per Np by a distortion that changes the crystal's symmetry, to which an opposed order led, and the comparison allows for that. Much of that gain may come from another filling of the f orbitals, and not from the atoms' moves.", "The electrons with a U may settle in several states, and this is the lowest that a search found in this cell. The orbitals with a U have less symmetry than the starting structure, and the atoms were free to follow."]}}